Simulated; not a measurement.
{"formula": "Ga4Al2O9", "space_group": "P-3c1", "property": "lattice thermal conductivity", "of": {"temperature_K": 600}, "method": {"name": "the phonons' Boltzmann equation with three-phonon, four-phonon and isotope scattering, and wave-like tunnelling between branches, on forces from r²SCAN", "program": "The DFT code, phono3py 4.13 and FourPhonon 1.3, with our own scripts for the force constants", "known_error": "In our test of r²SCAN near 300 K on 44 crystals that are bonded in three dimensions, it lay typically 13% above single crystals' measured values and 50% above polycrystals', and one in ten was off by a factor of 2."}, "notes": ["Ga and Al are ordered here on sites with like surroundings, over which a real sample may mix them at random. The conductivity is the ordered model's. Scattering by disorder is left out, so the disordered alloy's may be several times lower, above all where it mixes unlike masses.", "The conductivity is a mean over directions, for the perfect lattice as it is at 0 K, whether or not that survives to this temperature.", "The force constants were fitted to the forces in 48 randomly displaced supercells, with Born charges found by perturbation theory with r²SCAN.", "The strongest bonds set the cubic forces' share, which says little of a loosely held atom.", "The carriers' medians are weighted by the heat that each mode carries, and that of the free path needn't be the product of the other two. These medians follow whichever modes still carry the heat, so more scattering can raise them.", "Branches are counted from the lowest at each wavevector.", "The phonons' mesh has 147 wavevectors, and a listed mode's share of the heat is that of all its equivalent wavevectors together. The modes nearest Γ also stand for the longer waves that the mesh misses, so their shares, and those of the lowest frequencies, depend on the mesh.", "Tunnelling between branches is in the conductivity, and is left out of the shares of the heat and of the medians.", "The grains' walls are taken to scatter every phonon. The values by axis within one grain have the bulk crystal's tunnelling.", "An element's sites are numbered in the order in which the structure lists them.", "Wavevectors q are in the reciprocal axes of the conventional cell.", "The remaining notes are on the crystal's structure and ground state.", "The gap in r²SCAN is typically 20 to 30% too narrow, by our tests."], "values": {"conductivity_W_per_m_K": 6.0, "conductivity_by_axis_W_per_m_K": {"a": 5.5, "b": 5.5, "c": 7.0}, "isotopically_pure_conductivity_W_per_m_K": 6.0, "conductivity_in_100_nm_grains_W_per_m_K": 4.4, "conductivity_by_axis_within_one_100_nm_grain_W_per_m_K": {"a": 4.3, "b": 4.3, "c": 4.7}, "frequency_below_which_heat_is_carried_in_100_nm_grains_cm-1": {"50%": 98, "90%": 250}, "percent_of_heat_by_the_lowest_three_branches_in_100_nm_grains": 52, "lattice_thermal_diffusivity_mm2_per_s": 1.5, "isochoric_heat_capacity_MJ_per_m3_K": 4.06, "heat_carriers": {"median_free_path_nm": 31, "median_speed_km_per_s": 4.5, "median_lifetime_ps": 6.8, "percent_of_heat_capacity_that_carries_half_the_heat": 0.37}, "frequency_below_which_heat_is_carried_cm-1": {"50%": 96, "90%": 200}, "percent_of_heat_by_frequency_cm-1": {"0 to 50": 6, "50 to 100": 58, "100 to 150": 21, "150 to 200": 6, "200 to 250": 3, "250 to 300": 2, "300 to 350": 0, "over 350": 5}, "percent_of_heat_by_branch": {"1": 14, "2": 25, "3": 16, "4": 6, "5": 19, "6": 2, "7 to 90": 17}, "modes_that_carry_the_most_heat": [{"branch": 5, "at": "q = (0, 0, 1/3)", "equivalent_wavevectors": 2, "frequency_cm-1": 70, "speed_km_per_s": 8.2, "lifetime_ps": 27, "percent_of_heat": 11.8}, {"branch": 3, "at": "q = (1/7, 0, 0)", "equivalent_wavevectors": 6, "frequency_cm-1": 97, "speed_km_per_s": 8.2, "lifetime_ps": 7.0, "percent_of_heat": 11.5}, {"branch": 2, "at": "q = (1/7, 0, 0)", "equivalent_wavevectors": 6, "frequency_cm-1": 53, "speed_km_per_s": 4.7, "lifetime_ps": 12, "percent_of_heat": 6.5}, {"branch": 2, "at": "q = (0, 1/7, 1/3)", "equivalent_wavevectors": 6, "frequency_cm-1": 69, "speed_km_per_s": 4.5, "lifetime_ps": 15, "percent_of_heat": 5.9}, {"branch": 2, "at": "q = (1/7, 0, 1/3)", "equivalent_wavevectors": 6, "frequency_cm-1": 66, "speed_km_per_s": 4.7, "lifetime_ps": 12, "percent_of_heat": 5.2}, {"branch": 5, "at": "q = (1/7, 0, 1/3)", "equivalent_wavevectors": 6, "frequency_cm-1": 116, "speed_km_per_s": 7.7, "lifetime_ps": 3.6, "percent_of_heat": 4.2}, {"branch": 1, "at": "q = (0, 1/7, 1/3)", "equivalent_wavevectors": 6, "frequency_cm-1": 68, "speed_km_per_s": 4.8, "lifetime_ps": 8.5, "percent_of_heat": 3.8}, {"branch": 1, "at": "q = (1/7, 0, 0)", "equivalent_wavevectors": 6, "frequency_cm-1": 47, "speed_km_per_s": 4.1, "lifetime_ps": 7.0, "percent_of_heat": 2.9}], "heat_capacity_weighted_anharmonic_linewidth_percent_of_frequency": 3.5, "cubic_forces_at_classical_thermal_displacements_percent_of_harmonic": 17, "four_phonon_percent_of_heat_carrying_phonons_scattering": 8, "tunnelling_percent_of_conductivity": 17}, "structure": {"cell": {"a": 4.91, "c": 13.298}, "sites": [["Ga", "4d", "1/3", "2/3", 0.0228], ["Ga", "4d", "1/3", "2/3", 0.3121], ["Al", "4c", 0, 0, 0.1482], ["O", "6f", 0.2948, 0, 0.25], ["O", "12g", 0.0287, 0.3517, 0.9153]], "relaxed_in": "r²SCAN", "starting_structure": "a calculated one from the Alexandria database"}, "ground_state": {"method": "r²SCAN", "program": "dft", "energy_above_hull_meV_per_atom": 20, "magnetic_order": "none"}, "notes_on_the_results": {"notes": ["The conductivity would be 7% higher without four-phonon scattering, and unchanged in the relaxation-time approximation.", "Our own correction for the longest sound waves, which phono3py's mesh samples poorly, gives 18% of the conductivity.", "Tunnelling isn't calculated again for the mean values without four-phonon scattering, with one isotope of each element and in grains, but is held at 1.0 W/(m K).", "By the fitted force constants, the lowest optical mode at Γ is 99 cm⁻¹, moving the atoms mostly perpendicular to c, with 63% of its kinetic energy on Ga (58% on Ga2), 26% on O (16% on O1) and 11% on Al; and the lowest mode of the waves that double the cell, at A, is 52 cm⁻¹, moving the atoms mostly perpendicular to c, with 60% of its kinetic energy on Ga (31% on Ga2 and 29% on Ga1), 29% on O (19% on O2) and 11% on Al.", "A separate calculation of its harmonic spectrum, by frozen waves, found no imaginary mode at its own wavevectors."]}, "run_times": {"this_property": ["Drawing of randomly displaced supercells: 2 s on 4 vCPUs (Intel Xeon).", "r²SCAN single point, 48 runs: from 9 s (90 atoms, 4 k-points) to 44 s (150 atoms, 2×2×2 k-mesh) on 16 vCPUs (AMD EPYC), summing to 13 min.", "r²SCAN single point, 4 runs (90 atoms, 3 k-points): 20 to 25 s each on 4 vCPUs (AMD EPYC), summing to 90 s.", "r²SCAN DFPT permittivity and Born charges with their ground state (30 atoms, 50 k-points, further k-points of its own for the field's response): 25 s on 16 vCPUs (AMD EPYC).", "phono3py and FourPhonon, phonon Boltzmann transport with three-phonon scattering and randomly sampled four-phonon processes, after a fit of force constants to given forces (30 atoms, 147 three-phonon q-points): 4.1 min on 16 vCPUs (AMD EPYC).", "Together these used 4.8 vCPU-hours."]}}